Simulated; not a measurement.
{"material": "amorphous SiO₂/largely crystalline HfO₂ with an oxide layer of 50% Lu and 50% Tl", "family": "dipole layers between amorphous silica and largely crystalline hafnia", "design": {"dopant": "Tl", "codopant": "Lu", "share": 50}, "added_cations_1e14_per_cm2": {"Lu": 3.63, "Tl": 3.63}, "method": "Learned potentials made this structure. NEP89 quenched the two films, and PET-MAD relaxed them, and then, with every mass set to 25 u, melted the middle of the stack at 5000 K, held it at 3200 K for 4.5 ps, cooled it to 1400 K in 9 ps and then to 100 K, and relaxed it. r²SCAN at 500 eV (PAW, Γ point, dipole correction) then relaxed it for up to 12 steps, towards 0.12 eV/Å. Atoms tagged 0 stayed where the potentials put them, and those tagged 2 moved as one body. The undoped stacks' and crystalline oxides' values were calculated beforehand in the DFT code, with the same PAW files. A threshold shift is the vacuum step of a blank, which is the same stack with a layer of HfO₂, less this stack's.", "check_against_measurements": "This method missed its check: for six elements, differences between mean shifts were 0.32 V off, where 0.25 was allowed and predicting no change gives 0.44. That supports a large change's direction, and not its size. The other quantities are unchecked. No measured shift was compared for Lu. No measured shift was compared for Tl.", "limits": "There is no silicon channel, gate metal or fixed charge, and the layer was put at the interface by hand. The potentials have no explicit long-range electrostatics. PET-MAD's energies favour large dipoles more than r²SCAN's do, so it probably exaggerates differences between layers. The slab's free faces can set its gap. The melt's height is fixed by an assumed volume for each oxide, which the added thickness mostly repeats.", "note": "This is one small glass. Its step scatters from glass to glass by 0.6 to 1.2 V, depending on the layer, so only the mean of many is a prediction. A state's shares are as the DFT code divides it among the atoms, and another division would give other shares.", "zero_of_the_shifts": "The blank only adds HfO₂ to HfO₂, which should shift nothing, yet its vacuum step lies 0.26 ± 0.05 V from that of the stack with no layer, for an unknown cause. So the zero of these shifts is unsure by about that much, and those from the blank were mostly more negative than the measured ones.", "threshold_shift_of_all_cells_V": {"mean": -0.734, "standard_error": 0.084, "cells": 125, "mean_from_the_stack_with_no_layer": -0.454}, "r2SCAN": {"vacuum_step_hafnia_less_silica_eV": -1.355, "slab_gap_eV": 3.409, "highest_filled_state_shares": {"O": 0.63, "Si": 0.03, "Hf": 0.0, "Tl": 0.33, "Lu": 0.01}, "lowest_empty_state_shares": {"O": 0.41, "Si": 0.0, "Hf": 0.58, "Tl": 0.0, "Lu": 0.01}, "threshold_shift_V": -0.067, "largest_force_left_eV_per_angstrom": 0.07, "dopants": {"Lu": {"effective_coordination_number": 4.63, "oxygen_bond_angstrom": 2.143, "share_of_its_oxygens_on_Si": 0.44, "share_of_its_oxygens_on_Hf": 0.5}, "Tl": {"effective_coordination_number": 5.11, "oxygen_bond_angstrom": 2.807, "share_of_its_oxygens_on_Si": 0.85, "share_of_its_oxygens_on_Hf": 0.2}}, "Si_O_Si_bridges": 43, "oxygens_on_one_Si": 10, "O_O_bonds": 0}, "structure_from_the_learned_potentials": {"cell_angstrom": [10.5, 10.5, 29.0], "elements": "O O Si O O O O O O Si Si O Si Si Si O O O Si O O O Si O O O Si Si O O Si O O O Si O Si O O Si O O O O O Si O Si O Si Si O O Si Si Si O O O O O Si O O O O Si Si O O O O Hf Hf O Hf O O Hf O Hf O O Hf Hf O Hf O Hf O O O O O O Hf O O O O O Hf O Hf O O Hf Hf O O Hf O O O O O O O O O Hf O O O O Hf O O Hf Hf Hf O O Hf O Hf Hf O O O O O Hf O O Tl Tl O O Lu O Tl Tl O Lu O Lu Lu O O", "tags": "1000010001111101010001000001111010010001110111011001110010010001001010101112121211112221212222111111221111212121222121221211221211112222222211221111111111111111", "positions_angstrom": [[1.426, 3.739, 9.712], [2.27, 1.735, 8.348], [4.449, 5.534, 6.15], [8.019, 7.15, 5.158], [8.524, 3.012, 6.382], [9.93, 5.438, 10.254], [5.318, 6.712, 5.409], [0.569, 9.319, 8.598], [6.514, 10.289, 7.648], [4.194, 9.393, 9.954], [1.226, 0.708, 12.546], [5.587, 8.655, 9.491], [2.092, 2.264, 9.887], [2.833, 8.446, 12.508], [6.81, 8.898, 8.465], [7.613, 4.743, 11.533], [5.598, 1.404, 5.785], [8.312, 9.042, 9.102], [6.651, 0.181, 6.05], [6.735, 7.722, 7.355], [9.37, 0.597, 7.801], [4.307, 1.501, 12.992], [8.494, 4.187, 7.495], [1.124, 5.967, 8.273], [9.398, 8.479, 6.848], [2.342, 7.92, 7.126], [1.857, 1.486, 6.76], [9.275, 4.877, 11.663], [3.19, 1.519, 16.398], [10.25, 0.035, 12.85], [6.107, 4.131, 11.442], [7.057, 4.287, 8.195], [3.541, 2.484, 10.58], [2.818, 5.676, 6.056], [5.484, 4.293, 8.54], [0.459, 10.122, 15.433], [4.62, 2.615, 6.282], [8.17, 0.663, 5.613], [8.886, 5.684, 7.078], [0.328, 6.798, 13.522], [3.472, 8.369, 10.986], [5.232, 4.644, 12.702], [1.88, 10.378, 6.528], [3.985, 8.26, 13.596], [9.617, 6.132, 12.65], [0.274, 4.702, 9.097], [4.791, 5.529, 7.745], [9.935, 9.685, 14.244], [2.224, 9.947, 12.609], [1.972, 9.331, 7.761], [1.638, 6.504, 6.806], [9.874, 3.512, 12.188], [1.476, 1.704, 13.83], [5.096, 4.654, 14.389], [9.27, 1.555, 6.478], [6.573, 7.714, 5.736], [5.536, 6.141, 14.796], [0.367, 1.914, 6.201], [4.869, 4.063, 5.55], [6.068, 2.494, 11.328], [4.868, 2.918, 7.884], [9.285, 6.987, 6.196], [3.149, 9.836, 8.753], [5.344, 4.634, 10.1], [9.59, 3.572, 8.523], [6.321, 9.27, 5.263], [4.647, 1.636, 11.452], [9.541, 9.507, 8.104], [4.753, 0.212, 10.698], [3.066, 2.214, 5.963], [1.291, 1.374, 11.031], [0.346, 6.641, 5.805], [4.722, 4.592, 19.672], [8.517, 4.558, 19.693], [9.986, 0.646, 20.119], [3.09, 0.821, 22.305], [6.518, 0.431, 20.173], [8.34, 9.913, 21.826], [4.857, 9.69, 19.763], [6.588, 7.508, 23.84], [9.692, 1.903, 18.35], [1.262, 6.048, 18.145], [10.152, 5.895, 20.182], [3.157, 2.151, 18.415], [10.089, 6.069, 22.316], [3.086, 4.695, 23.79], [8.343, 3.404, 23.413], [8.482, 5.949, 18.218], [4.841, 8.656, 23.411], [6.632, 5.434, 20.094], [1.341, 7.185, 22.024], [4.838, 1.94, 22.02], [4.84, 7.187, 22.022], [3.087, 9.945, 23.773], [3.04, 8.665, 20.07], [8.276, 9.793, 19.708], [2.99, 3.379, 20.076], [1.276, 8.558, 18.174], [0.775, 5.758, 14.663], [6.564, 8.414, 19.789], [10.088, 7.507, 23.839], [3.09, 6.068, 22.317], [3.252, 0.649, 19.904], [1.414, 4.572, 19.614], [3.571, 4.28, 14.854], [8.335, 0.453, 18.02], [6.589, 6.071, 22.314], [1.235, 1.335, 15.863], [10.093, 2.254, 23.833], [4.524, 8.812, 17.976], [8.34, 8.659, 23.411], [5.998, 3.391, 14.922], [8.345, 4.663, 21.834], [1.344, 1.939, 22.014], [1.335, 9.91, 21.826], [1.973, 3.661, 17.746], [6.592, 9.951, 23.783], [1.202, 0.936, 18.136], [4.845, 9.912, 21.827], [10.094, 4.697, 23.791], [1.32, 9.92, 19.65], [3.09, 2.251, 23.84], [4.91, 3.075, 18.415], [10.288, 3.375, 19.687], [4.835, 4.661, 21.834], [4.839, 3.404, 23.415], [8.1, 3.169, 18.411], [6.59, 4.698, 23.785], [3.057, 7.37, 18.462], [6.725, 7.048, 18.328], [10.151, 7.327, 18.648], [10.174, 2.378, 16.436], [8.338, 7.188, 22.022], [10.092, 0.82, 22.307], [6.59, 2.257, 23.836], [1.34, 8.654, 23.411], [6.59, 0.822, 22.308], [3.092, 7.505, 23.842], [10.089, 9.949, 23.782], [8.341, 1.939, 22.02], [4.868, 6.111, 18.312], [3.066, 5.915, 20.1], [1.342, 3.403, 23.412], [1.34, 4.659, 21.831], [8.524, 8.448, 18.1], [2.026, 4.143, 12.627], [8.258, 4.305, 15.856], [1.63, 7.324, 12.644], [10.11, 8.101, 14.124], [4.714, 8.092, 15.612], [8.428, 10.004, 14.625], [8.28, 1.966, 13.138], [6.368, 7.429, 12.699], [5.615, 10.279, 15.62], [4.801, 1.606, 14.994], [6.643, 7.782, 16.516], [7.477, 9.742, 16.404], [2.144, 5.225, 16.127], [10.108, 8.657, 20.099], [3.074, 7.051, 16.443]]}, "structure_after_r2SCAN": {"cell_angstrom": [10.5, 10.5, 29.0], "elements": "O O Si O O O O O O Si Si O Si Si Si O O O Si O O O Si O O O Si Si O O Si O O O Si O Si O O Si O O O O O Si O Si O Si Si O O Si Si Si O O O O O Si O O O O Si Si O O O O Hf Hf O Hf O O Hf O Hf O O Hf Hf O Hf O Hf O O O O O O Hf O O O O O Hf O Hf O O Hf Hf O O Hf O O O O O O O O O Hf O O O O Hf O O Hf Hf Hf O O Hf O Hf Hf O O O O O Hf O O Tl Tl O O Lu O Tl Tl O Lu O Lu Lu O O", "tags": "1000010001111101010001000001111010010001110111011001110010010001001010101112121211112221212222111111221111212121222121221211221211112222222211221111111111111111", "positions_angstrom": [[1.431, 3.792, 9.676], [2.27, 1.735, 8.348], [4.449, 5.534, 6.15], [8.019, 7.15, 5.158], [8.524, 3.012, 6.382], [9.894, 5.505, 10.187], [5.318, 6.712, 5.409], [0.569, 9.319, 8.598], [6.514, 10.289, 7.648], [4.207, 9.438, 9.937], [1.221, 0.824, 12.474], [5.59, 8.674, 9.493], [2.09, 2.323, 9.851], [2.782, 8.568, 12.413], [6.81, 8.898, 8.465], [7.596, 4.829, 11.483], [5.598, 1.404, 5.785], [8.313, 9.041, 9.101], [6.651, 0.181, 6.05], [6.735, 7.722, 7.355], [9.37, 0.597, 7.801], [4.27, 1.632, 12.933], [8.494, 4.187, 7.495], [1.124, 5.967, 8.273], [9.398, 8.479, 6.848], [2.342, 7.92, 7.126], [1.857, 1.486, 6.76], [9.242, 5.028, 11.62], [3.118, 1.85, 16.297], [10.262, 0.123, 12.76], [6.089, 4.228, 11.416], [7.057, 4.287, 8.195], [3.547, 2.535, 10.517], [2.818, 5.676, 6.056], [5.484, 4.293, 8.54], [0.489, 10.32, 15.336], [4.62, 2.615, 6.282], [8.17, 0.663, 5.613], [8.886, 5.684, 7.078], [0.238, 6.987, 13.41], [3.44, 8.412, 10.921], [5.214, 4.824, 12.635], [1.88, 10.378, 6.528], [3.944, 8.355, 13.475], [9.517, 6.365, 12.523], [0.26, 4.726, 9.08], [4.791, 5.529, 7.745], [9.94, 9.851, 14.187], [2.251, 10.093, 12.512], [1.972, 9.331, 7.761], [1.638, 6.504, 6.806], [9.898, 3.725, 12.222], [1.458, 1.86, 13.718], [5.103, 4.902, 14.316], [9.27, 1.555, 6.478], [6.573, 7.714, 5.736], [5.557, 6.386, 14.702], [0.367, 1.914, 6.201], [4.869, 4.063, 5.55], [6.054, 2.588, 11.305], [4.868, 2.918, 7.884], [9.285, 6.987, 6.196], [3.149, 9.836, 8.753], [5.319, 4.697, 10.075], [9.59, 3.572, 8.523], [6.321, 9.27, 5.263], [4.646, 1.708, 11.402], [9.541, 9.507, 8.104], [4.775, 0.261, 10.682], [3.066, 2.214, 5.963], [1.249, 1.466, 10.963], [0.346, 6.641, 5.805], [4.644, 5.03, 19.486], [8.454, 4.976, 19.5], [9.893, 1.094, 19.934], [3.013, 1.287, 22.112], [6.44, 0.878, 19.977], [8.263, 10.379, 21.633], [4.788, 10.119, 19.574], [6.512, 7.974, 23.647], [9.605, 2.326, 18.157], [1.174, 6.454, 17.949], [10.08, 6.34, 20.0], [3.083, 2.58, 18.268], [10.012, 6.535, 22.123], [3.009, 5.161, 23.597], [8.266, 3.87, 23.22], [8.44, 6.352, 18.026], [4.764, 9.122, 23.217], [6.565, 5.872, 19.893], [1.264, 7.651, 21.831], [4.761, 2.405, 21.826], [4.763, 7.653, 21.829], [3.011, 10.411, 23.58], [2.976, 9.102, 19.891], [8.198, 10.232, 19.535], [2.915, 3.826, 19.913], [1.212, 8.974, 18.005], [0.708, 5.903, 14.5], [6.474, 8.844, 19.614], [10.011, 7.973, 23.646], [3.013, 6.534, 22.123], [3.171, 1.094, 19.746], [1.332, 5.006, 19.44], [3.584, 4.534, 14.792], [8.259, 0.869, 17.843], [6.512, 6.537, 22.12], [1.173, 1.586, 15.752], [10.017, 2.72, 23.64], [4.449, 9.226, 17.789], [8.263, 9.125, 23.218], [6.029, 3.652, 14.832], [8.268, 5.129, 21.64], [1.267, 2.405, 21.821], [1.258, 10.376, 21.633], [1.862, 4.045, 17.598], [6.515, 10.417, 23.589], [1.121, 1.32, 17.978], [4.768, 10.378, 21.634], [10.018, 5.163, 23.598], [1.248, 10.339, 19.476], [3.013, 2.717, 23.647], [4.825, 3.514, 18.236], [10.213, 3.81, 19.487], [4.758, 5.127, 21.641], [4.762, 3.87, 23.222], [8.026, 3.588, 18.229], [6.513, 5.164, 23.591], [2.98, 7.8, 18.277], [6.674, 7.437, 18.186], [10.086, 7.753, 18.472], [10.099, 2.659, 16.22], [8.261, 7.654, 21.829], [10.015, 1.286, 22.114], [6.513, 2.723, 23.643], [1.263, 9.12, 23.218], [6.513, 1.288, 22.115], [3.015, 7.971, 23.649], [10.012, 10.415, 23.588], [8.264, 2.404, 21.827], [4.799, 6.531, 18.127], [2.985, 6.364, 19.906], [1.266, 3.869, 23.219], [1.263, 5.125, 21.638], [8.428, 8.854, 17.966], [2.03, 4.304, 12.548], [8.267, 4.755, 15.624], [1.524, 7.518, 12.534], [10.044, 8.254, 14.118], [4.685, 8.382, 15.46], [8.447, 10.25, 14.551], [8.293, 2.108, 13.069], [6.355, 7.589, 12.561], [5.545, 10.573, 15.455], [4.745, 1.919, 14.918], [6.606, 8.121, 16.365], [7.402, 10.094, 16.283], [2.108, 5.554, 15.986], [10.043, 9.095, 19.916], [2.999, 7.415, 16.27]]}, "run_times": ["melt and quench of 2 cells with the learned potential PET-MAD, 64 runs (160 atoms): 1,968 to 5,215 s each on 4 vCPUs (AMD EPYC, Intel Xeon).", "r²SCAN relaxation, 125 runs (160 atoms): 128 to 1,288 s each on 16 vCPUs (AMD EPYC, Intel Xeon).", "HSE06 single point, 4 runs (160 atoms): 514 to 918 s each on 16 vCPUs (AMD EPYC, Intel Xeon)."]}